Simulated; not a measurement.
{"formula": "Ca2Al2O5", "space_group": "Fmmm", "property": "doping limits", "method": {"name": "r²SCAN supercells of the charged native defects, at one k-point, corrected for their size, and set against HSE06's band edges", "program": "VASP 6.6.1, with our DFT code for the band edges and the permittivity, and pydefect 0.10.1 for the correction", "known_error": "Where two crystals' limits differed by 0.75 eV or more, the one with the lower value had reached the higher measured carrier density in 26 of 26 p-type pairs, mostly against three oxides, and 36 of 47 n-type ones, and in wide gaps the limits can be too hopeful by 0.7 eV or more."}, "notes": ["The limits are from vacancies of Ca, Al and O; interstitial Ca, Al and O; the antisites O on Ca, O on Al, Ca on O, Al on O, Al on Ca and Ca on Al. Of the sites of O, only three were calculated. Net charges are in brackets, with any spin. With its electrons paired, each is taken at its usual charges, or, if it has none, at growing charges of both signs, up to one that is too great for it, and beyond 4 only as far as its ions' full charges lead. Unpaired electrons are tried where one of those states has a level for them. A listed state needn't be the defect's stable one anywhere in the gap, and at a high charge may include carriers that the host traps beside it. The supercell has 90 atoms, and its images lie 11.0 Å apart. There, at one mean-value k-point, away from Γ, VASP relaxed 115 defect structures with PBEsol, and then, with r²SCAN, each defect's best at each charge that it held. A relaxation stops, often at its first step in the second functional, once it is predicted to gain under 4 meV more in the first or 8 meV in the second, and that gain is counted. One that runs out of steps may have up to 50 meV left. The size correction (after Kumagai and Oba) uses a static permittivity of 9.8 to 11.7 by axis.", "A limit is the Fermi level at which the first of these native defects costs nothing, and says nothing of whether a dopant dissolves or is shallow.", "The remaining notes are on the crystal's structure and ground state.", "The crystal lies 28 meV per atom above another structure of this formula, a measured one (COD 9002389) in space group Ima2.", "The gap in r²SCAN is typically 20 to 30% too narrow, by our tests."], "caution": "Some of these results are doubtful; see the notes after them.", "values": {"host_band_gap_eV": 5.16, "p_type_limit_above_valence_band_eV": 0.49, "n_type_limit_below_conduction_band_eV": 0.24, "growth_for_these_limits": "the best for each doping"}, "structure": {"cell": {"a": 7.439, "b": 7.616, "c": 14.447}, "sites": [["Ca", "16m", 0, 0.227, 0.1437], ["Al", "8d", 0.25, 0, 0.25], ["Al", "8g", 0.3232, 0, 0], ["O", "8f", 0.25, 0.25, 0.25], ["O", "8h", 0, 0.3356, 0], ["O", "8i", 0, 0, 0.2619], ["O", "16n", 0.2185, 0, 0.1082]], "relaxed_in": "r²SCAN", "starting_structure": "a calculated one from the Alexandria database"}, "ground_state": {"method": "r²SCAN", "program": "our DFT code", "energy_above_hull_meV_per_atom": 28, "magnetic_order": "none"}, "notes_on_the_results": {"notes": ["Aligned by the mean electrostatic potential, HSE06's valence-band top lies 0.80 eV below r²SCAN's, and its conduction-band bottom 0.19 eV above r²SCAN's, whose gap is 4.16 eV with the supercell's settings. The chemical potentials are bounded by the crystal's competing phases, calculated in our DFT code with r²SCAN at 0 K, and by O₂ at 1000 K and 1 bar, with free energies from CODATA and the NIST-JANAF tables. Any lower form of its own formula is ignored. These energies put the crystal 26 meV per atom above its competing phases of other formulas, which is within the functional's error, so it is taken as level with them, which narrows the chemical potentials' range or fixes them.", "p-type limit: 0.49 eV, counted from the valence-band top into the gap. With the Fermi level there, interstitial Al (3+) costs nothing. This is with chemical potentials, counted from the elements at 0 K, of −5.34 eV for Ca, −6.79 eV for Al and −1.10 eV for O, in equilibrium with O₂ gas at 1000 K and 1 bar, solid CaO from the Materials Project and solid Ca₅Al₆O₁₄ from the Materials Project.", "In that growth, with the Fermi level at the valence-band top, the formation energies, in the order in which the donors would pin it, are −1.46 eV for interstitial Al (3+), −0.63 eV for the O vacancy (2+), 0.07 eV for interstitial Ca (2+), 1.40 eV for Al on O (5+), 1.44 eV for Ca on O (4+), 0.52 eV for Al on Ca (+), 2.81 eV for Al on O (4+, spin 1/2), 3.59 eV for Ca on O (3+, spin 1/2), 3.96 eV for Al on O (3+), 2.31 eV for the O vacancy (+, spin 1/2), 5.45 eV for Ca on O (2+), 4.10 eV for O on Al (+), 8.31 eV for Al on O (2+, spin 1/2) and 12.56 eV for Al on O (+). Interstitial Al (3+) has 5 O at 1.86 to 1.92 Å.", "n-type limit: 0.24 eV, counted from the conduction-band bottom into the gap. With the Fermi level there, the Al vacancy (3−) costs nothing. This is with chemical potentials, counted from the elements at 0 K, of −0.90 eV for Ca, −0.14 eV for Al and −5.54 eV for O, in equilibrium with solid CaO from the Materials Project, solid Ca₅Al₆O₁₄ from the Materials Project and solid Ca₆Al₇O₁₆ from the Materials Project.", "In that growth, with the Fermi level at the conduction-band bottom, the formation energies, in the order in which the acceptors would pin it, are −0.72 eV for the Al vacancy (3−), −0.30 eV for O on Al (5−), 0.01 eV for the Ca vacancy (2−), 0.07 eV for O on Ca (4−), 0.36 eV for Ca on Al (−), 0.72 eV for interstitial O (2−), 2.03 eV for O on Al (4−, spin 1/2), 4.39 eV for O on Ca (3−, spin 1/2), 4.81 eV for O on Al (3−), 5.67 eV for Al on O (3−), 3.80 eV for the Al vacancy (2−, spin 1/2), 5.55 eV for Al on O (2−, spin 1/2), 5.84 eV for Ca on O (2−), 7.24 eV for O on Ca (2−), 3.91 eV for interstitial O (−, spin 1/2), 8.41 eV for O on Al (2−, spin 1/2), 4.78 eV for the Ca vacancy (−, spin 1/2), 5.68 eV for Ca on O (−, spin 1/2), 5.76 eV for Al on O (−), 11.01 eV for O on Ca (−, spin 1/2) and 11.66 eV for O on Al (−). Where a defect costs more at a greater charge, by these energies it never takes that charge with the Fermi level in the gap. Around the Al vacancy (3−), one O atom nearby moves 1.1 Å away from the site, and then has 2 Al at 1.80 to 2.05 Å and 2 Ca at 2.25 Å, while one other O atom moves 1.0 Å away from the site.", "HSE06 often falls short in a gap this wide. DD-RSH-CAM, a hybrid whose exact exchange follows the crystal's screening in r²SCAN, puts the band edges 7.0 eV apart, by our DFT code and without spin–orbit coupling. In oxides that is often 0.5 eV or more too wide. With its edges in place of HSE06's, the same defects would give a p-type limit of 1.81 eV and an n-type limit of 0.72 eV. In our tests on four oxides and nitrides, published n-type limits lay within about 0.2 eV of DD-RSH-CAM's, and three p-type ones between the two hybrids'.", "O on Ca (2+), O on Ca (+), O on Al (3+), O on Al (2+) and Al on Ca (2+) are left out, since each doesn't hold that charge here, and takes electrons from the valence band or from distant atoms. Ca on O (4−) is left out, since it doesn't hold that charge here, and gives electrons to the conduction band or to distant atoms. Whether a defect holds a charge was tested only in PBEsol or r²SCAN, so a state that is left out might be held with the Fermi level between r²SCAN's band edge and HSE06's. The p-type limit lies beyond r²SCAN's own band edge, so such a state could pin the Fermi level sooner. One of the runs for each of O on Ca (3−, spin 1/2) and O on Al (5−) gave no usable energy, so a cheaper form may have been missed. A hole or an electron in a wide orbital that is made of a band's own states is taken to move with that band's edge from r²SCAN to HSE06. The formation energies above include that change, which is 0.80 eV for the Ca vacancy (−, spin 1/2), 0.80 eV for the Al vacancy (2−, spin 1/2) and 0.80 eV for O on Ca (3−, spin 1/2)."]}, "run_times": {"this_property": ["Our DFT code, r²SCAN single point (18 atoms, 45 k-points): 8 s on 4 vCPUs (AMD EPYC).", "Our DFT code, HSE06 single point (18 atoms, 32 k-points): 25 s on 16 vCPUs (AMD EPYC).", "Our DFT code, r²SCAN single point with band energies (18 atoms, 96 k-points, bands at 4 k-points): 15 s on 4 vCPUs (AMD EPYC).", "Our DFT code, r²SCAN DFPT Γ-point phonons, permittivity and Born charges with their ground state (18 atoms, 45 k-points, further k-points of its own for the field's response): 24 s on 16 vCPUs (AMD EPYC).", "pydefect, finite-size charge corrections, 148 runs: 2 to 3 s each on 4 vCPUs, summing to 5.5 min.", "Our DFT code, r²SCAN DFPT permittivity and Born charges with their ground state (18 atoms, 45 k-points, further k-points of its own for the field's response): 13 s on 16 vCPUs (AMD EPYC).", "Our DFT code, RPA@r²SCAN dielectric matrix at one q-point with its ground state (18 atoms, 3 k-points, 854 empty bands, 150 eV screening cutoff): 12 s on 16 vCPUs (Intel Xeon).", "Our DFT code, DD-RSH-CAM single point (18 atoms, 32 k-points): 27 s on 16 vCPUs (AMD EPYC).", "Its runs, timed or not, include those on the perfect crystal, and any on an element, but not those behind its hull of competing phases."]}}